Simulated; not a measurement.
{"formula": "CaRh2Ga2B", "space_group": "P4/mmm", "property": "electric field gradients and quadrupole couplings", "method": {"name": "r²SCAN", "program": "dft", "known_error": "In our tests on 74 crystals, 83 quadrupole couplings of various elements lay typically 10% from the measured ones, and within 25% four times in five, though small ones can be far off."}, "notes": ["The gradients are for atoms at rest. Vzz is the tensor's principal value of largest size. A coupling is the size of eQVzz/h, for the isotope's tabulated quadrupole moment Q (Stone, IAEA, INDC(NDS)-0833, 2021)."], "caution": "Some of these results are doubtful; see the notes after them.", "values": {"sites": {"Ca": {"Vzz_1e21_V_per_m2": -0.99, "asymmetry": 0.0, "isotope": "43Ca", "quadrupole_coupling_size_MHz": 0.977, "highest_NQR_line_MHz": 0.209}, "Rh": {"Vzz_1e21_V_per_m2": 5.77, "asymmetry": 0.15}, "Ga": {"Vzz_1e21_V_per_m2": -4.11, "asymmetry": 0.0, "Vzz_axis": "along c (towards a neighbouring Ga)", "isotope": "69Ga", "quadrupole_coupling_size_MHz": 17.0, "highest_NQR_line_MHz": 8.49}, "B": {"Vzz_1e21_V_per_m2": 1.82, "asymmetry": 0.0, "isotope": "11B", "quadrupole_coupling_size_MHz": 1.78, "highest_NQR_line_MHz": 0.892}}}, "structure": {"cell": {"a": 4.124, "c": 5.643}, "sites": [["Ca", "1a", 0, 0, 0], ["Rh", "2e", 0, 0.5, 0.5], ["Ga", "2h", 0.5, 0.5, 0.2228], ["B", "1b", 0, 0, 0.5]], "relaxed_in": "r²SCAN", "starting_structure": "a calculated one from the Alexandria database"}, "ground_state": {"method": "r²SCAN", "program": "dft", "energy_above_hull_meV_per_atom": 69, "magnetic_order": "none"}, "notes_on_the_results": {"notes": ["By Löwdin's projections, Ga's p orbital along the axis of Vzz holds 0.77 electrons, and the two across it 0.75 each on average. These counts move charge from anions to cations, so they compare only between sites with like neighbours, and to about 0.03 electron. In our tests an imbalance of under 0.2 electron followed the gradient poorly.", "At Ca, Rh and B, a coarser mesh of k-points may change the gradient by up to a quarter, or by 0.04 × 10²¹ V/m² where it is small."]}, "run_times": {"this_property": ["r²SCAN single point with electric field gradients (6 atoms, 3,920 k-points): 11 s on 16 vCPUs (AMD EPYC).", "r²SCAN single point with electric field gradients (6 atoms, 1,936 k-points): 20 s on 4 vCPUs (AMD EPYC).", "r²SCAN single point (6 atoms, 864 k-points): 16 s on 4 vCPUs (AMD EPYC).", "Together these used 5.3 vCPU-minutes."]}}